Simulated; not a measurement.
{"formula": "BaSr6Ir", "space_group": "C2/c", "property": "relaxed structure and formation energy", "method": {"name": "r²SCAN", "program": "our DFT code", "known_error": "On alloys and other crystals with few anions or none in our tests, it missed measured formation enthalpies by 0.05 eV per atom and volumes by 1.5% on average. Its competing phases and elements may have used any of our builds. Put on one zero, their energies agreed within 0.13 meV per atom in nine of ten, but about one magnetic run in fifty ended in another state."}, "notes": ["A learned potential took the relaxation's first steps, and DFT finished it. No distortion of lower symmetry was looked for, except any that an order of spins or orbitals brings, so the crystal may be unstable against one.", "The values with spin–orbit coupling rest on a further run, with no atom moved and the spins started along c. All the others leave it out. In our tests on six compounds, our DFT code and VASP differed by 0.01 eV per atom on average in the coupling's effect on the formation energy.", "The hull is built from a list of measured and predicted phases of these elements, in the same method. Most of those were relaxed by a learned potential and then loosely by DFT, which in a few left the potential's cell as it was.", "In our tests the cohesive energies of 22 transition metals missed by 0.4 eV per atom on average, and a compound carries its elements' errors in proportion.", "The states at the Fermi level are averaged over about 0.1 eV.", "A label such as Sr1 counts that element's sites, in the structure's order.", "The formation energy is relative to bcc Ba, fcc Sr (ferromagnetic in r²SCAN, unlike the real metal; the moments lower that metal by about 8 meV per Sr atom) and fcc Ir.", "Our list of phases has no other structure of this formula, so none was compared.", "r²SCAN can give a metal moments that are too large, or that the real one lacks, and can choose the wrong order."], "caution": "Some of these results are doubtful; see the notes after them.", "structure": {"cell": {"a": 14.954, "b": 7.542, "c": 14.926, "beta": 102.37}, "sites": [["Ba", "4e", 0, 0.0942, 0.25], ["Sr", "8f", 0.0796, 0.405, 0.8985], ["Sr", "8f", 0.1514, 0.0665, 0.5375], ["Sr", "8f", 0.2145, 0.4127, 0.1677], ["Ir", "4c", 0.25, 0.25, 0]], "relaxed_in": "r²SCAN", "before_relaxation": {"source": "a calculated one from the Alexandria database", "space_group": "C2/c", "cell": {"a": 14.862, "b": 7.457, "c": 14.714, "beta": 101.8}, "sites": [["Ba", "4e", 0, 0.0923, 0.25], ["Sr", "8f", 0.0787, 0.4062, 0.8974], ["Sr", "8f", 0.1499, 0.0714, 0.5368], ["Sr", "8f", 0.2152, 0.4167, 0.1707], ["Ir", "4c", 0.25, 0.25, 0]]}}, "values": {"formation_energy_eV_per_atom": -0.131, "energy_above_hull_meV_per_atom": 11, "cohesive_energy_eV_per_atom": 2.62, "band_gap_eV": 0.0, "states_at_fermi_level_per_eV_per_atom": 0.69, "unenhanced_sommerfeld_coefficient_mJ_per_K2_per_mol_of_atoms": 1.63, "density_g_per_cm3": 3.45, "volume_Å3_per_atom": 51.39, "magnetic_order": "ferromagnetic", "kind_of_order_is_decided_in_this_method": false, "net_moment_μB_per_formula_unit": 0.58, "formation_energy_with_spin_orbit_eV_per_atom": -0.115, "band_gap_with_spin_orbit_eV": 0.0, "states_at_fermi_level_with_spin_orbit_per_eV_per_atom": 0.7, "dimensions_of_bonding": 3, "is_polar": false, "nearest_neighbours_Å": {"Sr–Ir": 2.92, "Ba–Sr": 4.39}, "neighbours": {"Ba": "12 Sr at 4.39 to 4.44 Å [anticuboctahedron]", "Sr1": "1 Ir at 2.92 Å, 4 Sr at 4.09 to 4.18 Å and 2 Ba at 4.40 and 4.41 Å", "Sr2": "1 Ir at 2.92 Å, 10 Sr at 4.12 to 4.56 Å and 2 Ba at 4.41 and 4.44 Å", "Sr3": "1 Ir at 2.94 Å, 10 Sr at 4.09 to 4.56 Å and 2 Ba at 4.39 and 4.40 Å", "Ir": "6 Sr (4 at 2.92 and 2 at 2.94 Å) [octahedron]"}, "lowest_mixture_of_other_formulas": [{"formula": "Sr6Ir", "space_group": "Pnma", "share_of_atoms": 0.737, "formation_energy_eV_per_atom": -0.158, "structure_is_from": "Alexandria"}, {"formula": "Ba6Ir", "space_group": "Pnma", "share_of_atoms": 0.138, "formation_energy_eV_per_atom": -0.181, "structure_is_from": "Alexandria"}, {"formula": "BaSr17", "space_group": "C2/m", "share_of_atoms": 0.125, "formation_energy_eV_per_atom": -0.006, "structure_is_by_analogy": true}], "energy_above_that_mixture_meV_per_atom": 11}, "notes_on_the_results": {"notes": ["A rougher run with slight opposed spins ended close enough in energy to parallel spins that those may not be the lowest, so the kind of order isn't decided.", "The relaxed crystal is itself among the listed phases, one from Alexandria."]}, "run_times": {"relaxation_and_ground_state": ["The learned potential PET-MAD, first guess at the structure, which DFT may not use (16 atoms): 11 s on 4 vCPUs (AMD EPYC).", "Our DFT code, r²SCAN single point (16 atoms, 15 k-points, spin-polarised): 68 s on 4 vCPUs (AMD EPYC).", "Our DFT code, r²SCAN single point, 16 runs (light settings): from 12 s (16 atoms, 50 k-points) to 6.0 min (32 atoms, 32 k-points, spin-polarised) on 16 vCPUs (AMD EPYC), summing to 35 min.", "Our DFT code, r²SCAN relaxation, 4 runs (16 atoms): from 25 s (50 k-points, 5 steps) to 2.1 min (50 k-points, spin-polarised, 5 steps) on 16 vCPUs (AMD EPYC), summing to 4.5 min.", "Our DFT code, r²SCAN single point with band energies (16 atoms, 120 k-points, bands at 102 k-points, spin-polarised): 2.8 min on 16 vCPUs (AMD EPYC).", "Our DFT code, r²SCAN single point with density of states (16 atoms, 24 k-points, 192-point k-mesh for the density of states, spin-polarised): 69 s on 16 vCPUs (Intel Xeon).", "Our DFT code, r²SCAN+SOC single point with density of states (16 atoms, 24 k-points, 192-point k-mesh for the density of states): 4.0 min on 16 vCPUs (AMD EPYC).", "Together these used 13 vCPU-hours."]}}